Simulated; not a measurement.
{"formula": "Sr2NdPaS6", "space_group": "P2_1/c", "property": "effective masses", "method": {"name": "r²SCAN+rVV10 without spin–orbit coupling or phonons, as the bare bands' conductivity masses, averaged over each edge's carriers at 300 K", "program": "Our DFT code and BoltzTraP2 26.3.1"}, "notes": ["A carrier's mass is the harmonic mean over directions.", "The distance to the next band is the least at one k-point, among the states within 0.1 eV of the edge.", "A density-of-states mass gives the effective density of states at 300 K, and can lie under the conductivity mass where a band isn't parabolic.", "Real 4f levels, which are left out, can lie within the gap, and then take the place of a band edge.", "Values are capped at 50 mₑ. A heavier mass is only rough, and the interpolation's noise can make it far too light.", "In reality an actinide's 5f bands are much changed by spin–orbit coupling and by correlation, which are left out, so the figures for any edge that is made of them are only a rough guide.", "Coordinates of k are in the reciprocal axes of the conventional cell.", "The remaining notes are on the crystal's structure and ground state.", "Few compounds of Pa have been made, so a missing competing phase is likelier than usual.", "Nd is calculated as trivalent, with its 4f electrons held in the core, so their moment and levels are left out. Its PAW file is pslibrary's, regenerated with an added f projector that was set by agreement with VASP.", "The gap in r²SCAN+rVV10 is usually too narrow, but the 4f levels that are left out, above all Pr's and Tb's, can really lie inside a wide gap, and make the real one narrower still.", "With spin–orbit coupling a gap in r²SCAN+rVV10 is usually too narrow, so it needn't be nearer the real one than the gap without.", "The ground state's values with spin–orbit coupling are our DFT code's without it, plus the changes that VASP finds in r²SCAN, since our DFT code can't add it with our PAW files that hold 4f electrons in the core."], "caution": "Some of these results are doubtful; see the notes after them.", "values": {"electron_mass_mₑ": "over 50", "electron_masses_by_direction_mₑ": {"along a": 34, "normal to the ab plane": "over 50", "along b": "over 50"}, "electron_density_of_states_mass_mₑ": 17, "effective_density_of_conduction_states_at_300_K_per_cm3": 1.8e+21, "conduction_bottom_at": "zone-boundary point k = (0.5, 0, 0)", "distance_to_the_next_conduction_band_eV": 0.0, "hole_mass_mₑ": 1.7, "hole_masses_by_direction_mₑ": {"at 4° from the normal to the ab plane": 0.74, "at 4° from a": 4.9, "along b": 5.0}, "hole_density_of_states_mass_mₑ": 4.7, "effective_density_of_valence_states_at_300_K_per_cm3": 2.5e+20, "valence_top_at": "zone-boundary point k = (0.5, 0, 0)", "distance_to_the_next_valence_band_eV": 0.0}, "structure": {"cell": {"a": 6.962, "b": 7.521, "c": 12.343, "beta": 124.26}, "sites": [["Sr", "4e", 0.2207, 0.0834, 0.7496], ["Nd", "2a", 0, 0, 0], ["Pa", "2d", 0.5, 0, 0.5], ["S", "4e", 0.1308, 0.184, 0.4368], ["S", "4e", 0.2568, 0.7008, 0.4324], ["S", "4e", 0.3845, 0.0449, 0.2585]], "relaxed_in": "r²SCAN+rVV10", "starting_structure": "a calculated one from the Alexandria database"}, "ground_state": {"method": "r²SCAN+rVV10", "program": "our DFT code", "energy_above_hull_meV_per_atom": 0, "magnetic_order_without_4f_moments": "none"}, "notes_on_the_results": {"notes": ["Electrons, whose edge lies at the zone-boundary point k = (0.5, 0, 0): 33.8 mₑ along a, 79 normal to the ab plane and 130 along b, with a harmonic mean of 60. Their density-of-states mass, with all bands and valleys, is 17.2 mₑ. At the edge's own wavevector, the next band lies 0.01 eV higher. Among the states within 0.1 eV of the edge, that vertical distance falls to zero.", "The remaining notes are on the crystal's structure and ground state.", "The ground state's band edges weren't searched for again with spin–orbit coupling, so its gap with that may be too wide."], "on_the_method": {"known_error": "We have no test on bands as narrow as its electrons', whose masses depend strongly on the functional, and whose real carriers often hop as small polarons."}}, "run_times": {"this_property": ["Our DFT code, r²SCAN+rVV10 single point with band energies, 6 runs (20 atoms, 24 k-points): from 15 s (bands at 229 k-points) to 57 s (bands at 320 k-points) on 16 vCPUs, summing to 3.1 min.", "Our DFT code, r²SCAN+rVV10 single point with band energies (20 atoms, 24 k-points, bands at 1 k-point): 31 s on 4 vCPUs (Intel Xeon).", "BoltzTraP2, band interpolation and Boltzmann transport (20 atoms, 19 bands, 515 irreducible k-points): 15 s on 4 vCPUs (AMD EPYC).", "Together these used 52 vCPU-minutes."]}}